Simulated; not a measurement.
{"material": "amorphous Mg₀.₇Be₀.₃O₁ on 4H-SiC", "family": "amorphous insulators on GaN and silicon carbide", "design": {"channel": "4H-SiC", "host": "Mg", "guest": "Be", "share": 0.3, "nitrogen": 0}, "what": "one periodic stack of amorphous Mg₀.₇Be₀.₃O₁ and 4H-SiC(0001), with two interfaces", "formula": "Be19Mg45C120H24O76Si120", "method": "Quenched from the melt with the learned potential PET-MAD, and partly relaxed in r²SCAN with the channel's inner planes held. The barriers use this stack's line-up, HSE06 edges for the channel, and dielectric-dependent PBE0 edges for the vibrating glass. The channel is two mirrored halves, whose backs are capped with hydrogen and face each other across a gap.", "check_against_measurements": {"summary": "Barriers for holes were compared with 18 photoemission values from three groups, mostly of simple oxides on GaN. A change of insulator within one group's values was 0.63 eV off, against 1.03 eV for predicting no change, but among the metal oxides alone it was hardly better than predicting no change. Barriers for electrons failed the same check (1.6 eV off, no better than no change), and oxynitrides, the interface's own dipole and the other properties are unchecked.", "properties": {"barrier for holes": {"bar": "missed, with an error in a change of 0.63 eV, where 0.5 was allowed and predicting no change gives 1.03", "least_change_taken_as_resolved": "0.65 eV"}}, "failed": {"barrier for electrons": "an error in a change of 1.63 eV, against a bar of 0.50 and 1.60 for predicting no change"}}, "known_limit": "Against 12 measured cases on GaN and SiC, ten of this method's conduction edges were within about 0.8 eV, as often high as low. MgO's was about 3 eV too low, and that of an oxide of Al and Ti 1.5 eV too high. So a change in the barrier for electrons between insulators was no better than predicting none.", "caveats": ["By our own rule, a cell is partly crystallised if its cations' strongest Bragg peak is over half a perfect crystal's. Glassy ones have 0.15 to 0.4 of it, and some lie between.", "The hybrid's gaps of these glasses can miss those of real films by about 2 eV either way. Silica's is 9.9 eV against a measured 8.9 (Afanas'ev and Stesmans, 2000), and MgO's barriers on GaN are 2.3 eV for holes and 0.1 for electrons, against a measured 1.2 and 2.8 (Supardan and colleagues, 2019)."], "why_null": "On GaN, this method put the conduction edge about 3 eV too low for MgO, and 1.5 eV too high for an oxide of Al and Ti, so it gives no barrier for electrons for insulators like those.", "quench_ps": 13.8, "partly_crystallised": false, "strongest_bragg_peak_of_the_cations": 0.39, "barriers_ev": {"electrons": null, "holes": 2.962}, "r2scan_gap_at_one_k_point_ev": 2.306, "largest_force_left_ev_angstrom": 0.034, "structure_from_learned_potential": {"lattice_angstrom": [[9.228, 5.328, 0.0], [-9.228, 5.328, 0.0], [0.0, 0.0, 44.95]], "sites_fractional": [["Si", 0.0001, 0.502, 0.6097], ["Si", 0.1668, 0.8356, 0.6115], ["Si", 0.0028, 0.0035, 0.6088], ["Si", 0.1679, 0.3371, 0.6101], ["Si", 0.3359, 0.6719, 0.6103], ["Si", 0.3324, 0.1684, 0.6099], ["Si", 0.5023, 0.5036, 0.61], ["Si", 0.6678, 0.8362, 0.61], ["Si", 0.5028, 0.0029, 0.6102], ["Si", 0.6688, 0.3361, 0.6104], ["Si", 0.8303, 0.6665, 0.6096], ["Si", 0.8375, 0.1701, 0.6092], ["C", 0.1681, 0.6702, 0.5965], ["C", 0.3339, 0.0018, 0.5966], ["C", 0.1681, 0.1702, 0.5955], ["C", 0.3352, 0.5032, 0.5965], ["C", 0.5019, 0.8363, 0.5958], ["C", 0.5003, 0.3351, 0.5967], ["C", 0.666, 0.669, 0.5955], ["C", 0.8349, 0.0014, 0.5958], ["C", 0.669, 0.1693, 0.5959], ["C", 0.8333, 0.5021, 0.5957], ["C", 1.0, 0.8339, 0.5966], ["C", 0.0025, 0.3361, 0.5953], ["Si", 0.167, 0.6676, 0.5541], ["Si", 0.3333, 0.0, 0.5541], ["Si", 0.1669, 0.1674, 0.5535], ["Si", 0.3336, 0.5006, 0.554], ["Si", 0.5002, 0.8338, 0.5538], ["Si", 0.5, 0.3335, 0.554], ["Si", 0.6662, 0.667, 0.5536], ["Si", 0.8334, 0.0, 0.5536], ["Si", 0.667, 0.1672, 0.5538], ["Si", 0.8332, 0.5002, 0.5538], ["Si", 0.0001, 0.8331, 0.554], ["Si", 0.0004, 0.3337, 0.5536], ["C", 0.1667, 0.5, 0.5398], ["C", 0.3333, 0.8333, 0.5398], ["C", 0.1667, 1.0, 0.5398], ["C", 0.3333, 0.3333, 0.5398], ["C", 0.5, 0.6667, 0.5398], ["C", 0.5, 0.1667, 0.5398], ["C", 0.6667, 0.5, 0.5398], ["C", 0.8333, 0.8333, 0.5398], ["C", 0.6667, 1.0, 0.5398], ["C", 0.8333, 0.3333, 0.5398], ["C", 0.0, 0.6667, 0.5398], ["C", 0.0, 0.1667, 0.5398], ["Si", 0.1667, 0.5, 0.4976], ["Si", 0.3333, 0.8333, 0.4976], ["Si", 0.1667, 1.0, 0.4976], ["Si", 0.3333, 0.3333, 0.4976], ["Si", 0.5, 0.6667, 0.4976], ["Si", 0.5, 0.1667, 0.4976], ["Si", 0.6667, 0.5, 0.4976], ["Si", 0.8333, 0.8333, 0.4976], ["Si", 0.6667, 1.0, 0.4976], ["Si", 0.8333, 0.3333, 0.4976], ["Si", 0.0, 0.6667, 0.4976], ["Si", 0.0, 0.1667, 0.4976], ["C", 0.1667, 0.6667, 0.4836], ["C", 0.3333, 0.0, 0.4836], ["C", 0.1667, 0.1667, 0.4836], ["C", 0.3333, 0.5, 0.4836], ["C", 0.5, 0.8333, 0.4836], ["C", 0.5, 0.3333, 0.4836], ["C", 0.6667, 0.6667, 0.4836], ["C", 0.8333, 0.0, 0.4836], ["C", 0.6667, 0.1667, 0.4836], ["C", 0.8333, 0.5, 0.4836], ["C", 0.0, 0.8333, 0.4836], ["C", 0.0, 0.3333, 0.4836], ["Si", 0.1667, 0.6667, 0.4416], ["Si", 0.3333, 0.0, 0.4416], ["Si", 0.1667, 0.1667, 0.4416], ["Si", 0.3333, 0.5, 0.4416], ["Si", 0.5, 0.8333, 0.4416], ["Si", 0.5, 0.3333, 0.4416], ["Si", 0.6667, 0.6667, 0.4416], ["Si", 0.8333, 0.0, 0.4416], ["Si", 0.6667, 0.1667, 0.4416], ["Si", 0.8333, 0.5, 0.4416], ["Si", 0.0, 0.8333, 0.4416], ["Si", 0.0, 0.3333, 0.4416], ["C", 1.0, 0.5, 0.4277], ["C", 0.1667, 0.8333, 0.4277], ["C", 0.0, 0.0, 0.4277], ["C", 0.1667, 0.3333, 0.4277], ["C", 0.3333, 0.6667, 0.4277], ["C", 0.3333, 0.1667, 0.4277], ["C", 0.5, 0.5, 0.4277], ["C", 0.6667, 0.8333, 0.4277], ["C", 0.5, 1.0, 0.4277], ["C", 0.6667, 0.3333, 0.4277], ["C", 0.8333, 0.6667, 0.4277], ["C", 0.8333, 0.1667, 0.4277], ["Si", 1.0, 0.5, 0.3856], ["Si", 0.1667, 0.8333, 0.3856], ["Si", 0.0, 0.0, 0.3856], ["Si", 0.1667, 0.3333, 0.3856], ["Si", 0.3333, 0.6667, 0.3856], ["Si", 0.3333, 0.1667, 0.3856], ["Si", 0.5, 0.5, 0.3856], ["Si", 0.6667, 0.8333, 0.3856], ["Si", 0.5, 1.0, 0.3856], ["Si", 0.6667, 0.3333, 0.3856], ["Si", 0.8333, 0.6667, 0.3856], ["Si", 0.8333, 0.1667, 0.3856], ["C", 0.1667, 0.6667, 0.3716], ["C", 0.3333, 0.0, 0.3716], ["C", 0.1667, 0.1667, 0.3716], ["C", 0.3333, 0.5, 0.3716], ["C", 0.5, 0.8333, 0.3716], ["C", 0.5, 0.3333, 0.3716], ["C", 0.6667, 0.6667, 0.3716], ["C", 0.8333, 0.0, 0.3716], ["C", 0.6667, 0.1667, 0.3716], ["C", 0.8333, 0.5, 0.3716], ["C", 0.0, 0.8333, 0.3716], ["C", 0.0, 0.3333, 0.3716], ["H", 0.1667, 0.6667, 0.3478], ["H", 0.3333, 0.0, 0.3478], ["H", 0.1667, 0.1667, 0.3478], ["H", 0.3333, 0.5, 0.3478], ["H", 0.5, 0.8333, 0.3478], ["H", 0.5, 0.3333, 0.3478], ["H", 0.6667, 0.6667, 0.3478], ["H", 0.8333, 0.0, 0.3478], ["H", 0.6667, 0.1667, 0.3478], ["H", 0.8333, 0.5, 0.3478], ["H", 0.0, 0.8333, 0.3478], ["H", 0.0, 0.3333, 0.3478], ["Si", 0.0017, 0.5009, 0.9993], ["Si", 0.1634, 0.8392, 0.001], ["Si", 0.9989, 0.001, 0.9997], ["Si", 0.1703, 0.3376, 0.0002], ["Si", 0.3338, 0.6717, 0.9993], ["Si", 0.3308, 0.1621, 0.9995], ["Si", 0.4993, 0.5008, 0.0009], ["Si", 0.6666, 0.8335, 0.9995], ["Si", 0.5006, 0.0071, 0.0015], ["Si", 0.6711, 0.3379, 0.9994], ["Si", 0.837, 0.6678, 0.0003], ["Si", 0.833, 0.1678, 0.0004], ["C", 0.1663, 0.6698, 0.0132], ["C", 0.3329, 0.001, 0.0152], ["C", 0.1675, 0.1687, 0.0134], ["C", 0.3344, 0.5047, 0.0141], ["C", 0.5017, 0.8372, 0.0133], ["C", 0.4996, 0.3321, 0.0129], ["C", 0.6673, 0.6675, 0.0135], ["C", 0.8322, 0.0004, 0.0135], ["C", 0.669, 0.171, 0.0143], ["C", 0.8363, 0.5011, 0.0141], ["C", 0.9981, 0.8363, 0.0151], ["C", 0.0015, 0.3343, 0.0135], ["Si", 0.1664, 0.6671, 0.0557], ["Si", 0.3331, 0.0002, 0.0566], ["Si", 0.1669, 0.1669, 0.0558], ["Si", 0.3334, 0.501, 0.0561], ["Si", 0.5003, 0.8338, 0.0558], ["Si", 0.4998, 0.3327, 0.0557], ["Si", 0.6669, 0.667, 0.0559], ["Si", 0.8331, 0.9998, 0.0559], ["Si", 0.6673, 0.1678, 0.0563], ["Si", 0.834, 0.5001, 0.056], ["Si", 0.9996, 0.8338, 0.0564], ["Si", 0.0002, 0.3336, 0.0559], ["C", 0.1667, 0.5, 0.0699], ["C", 0.3333, 0.8333, 0.0699], ["C", 0.1667, 1.0, 0.0699], ["C", 0.3333, 0.3333, 0.0699], ["C", 0.5, 0.6667, 0.0699], ["C", 0.5, 0.1667, 0.0699], ["C", 0.6667, 0.5, 0.0699], ["C", 0.8333, 0.8333, 0.0699], ["C", 0.6667, 1.0, 0.0699], ["C", 0.8333, 0.3333, 0.0699], ["C", 0.0, 0.6667, 0.0699], ["C", 0.0, 0.1667, 0.0699], ["Si", 0.1667, 0.5, 0.112], ["Si", 0.3333, 0.8333, 0.112], ["Si", 0.1667, 1.0, 0.112], ["Si", 0.3333, 0.3333, 0.112], ["Si", 0.5, 0.6667, 0.112], ["Si", 0.5, 0.1667, 0.112], ["Si", 0.6667, 0.5, 0.112], ["Si", 0.8333, 0.8333, 0.112], ["Si", 0.6667, 1.0, 0.112], ["Si", 0.8333, 0.3333, 0.112], ["Si", 0.0, 0.6667, 0.112], ["Si", 0.0, 0.1667, 0.112], ["C", 0.1667, 0.6667, 0.1261], ["C", 0.3333, 0.0, 0.1261], ["C", 0.1667, 0.1667, 0.1261], ["C", 0.3333, 0.5, 0.1261], ["C", 0.5, 0.8333, 0.1261], ["C", 0.5, 0.3333, 0.1261], ["C", 0.6667, 0.6667, 0.1261], ["C", 0.8333, 0.0, 0.1261], ["C", 0.6667, 0.1667, 0.1261], ["C", 0.8333, 0.5, 0.1261], ["C", 0.0, 0.8333, 0.1261], ["C", 0.0, 0.3333, 0.1261], ["Si", 0.1667, 0.6667, 0.1681], ["Si", 0.3333, 0.0, 0.1681], ["Si", 0.1667, 0.1667, 0.1681], ["Si", 0.3333, 0.5, 0.1681], ["Si", 0.5, 0.8333, 0.1681], ["Si", 0.5, 0.3333, 0.1681], ["Si", 0.6667, 0.6667, 0.1681], ["Si", 0.8333, 0.0, 0.1681], ["Si", 0.6667, 0.1667, 0.1681], ["Si", 0.8333, 0.5, 0.1681], ["Si", 0.0, 0.8333, 0.1681], ["Si", 0.0, 0.3333, 0.1681], ["C", 1.0, 0.5, 0.1819], ["C", 0.1667, 0.8333, 0.1819], ["C", 0.0, 0.0, 0.1819], ["C", 0.1667, 0.3333, 0.1819], ["C", 0.3333, 0.6667, 0.1819], ["C", 0.3333, 0.1667, 0.1819], ["C", 0.5, 0.5, 0.1819], ["C", 0.6667, 0.8333, 0.1819], ["C", 0.5, 1.0, 0.1819], ["C", 0.6667, 0.3333, 0.1819], ["C", 0.8333, 0.6667, 0.1819], ["C", 0.8333, 0.1667, 0.1819], ["Si", 1.0, 0.5, 0.2241], ["Si", 0.1667, 0.8333, 0.2241], ["Si", 0.0, 0.0, 0.2241], ["Si", 0.1667, 0.3333, 0.2241], ["Si", 0.3333, 0.6667, 0.2241], ["Si", 0.3333, 0.1667, 0.2241], ["Si", 0.5, 0.5, 0.2241], ["Si", 0.6667, 0.8333, 0.2241], ["Si", 0.5, 1.0, 0.2241], ["Si", 0.6667, 0.3333, 0.2241], ["Si", 0.8333, 0.6667, 0.2241], ["Si", 0.8333, 0.1667, 0.2241], ["C", 0.1667, 0.6667, 0.2381], ["C", 0.3333, 0.0, 0.2381], ["C", 0.1667, 0.1667, 0.2381], ["C", 0.3333, 0.5, 0.2381], ["C", 0.5, 0.8333, 0.2381], ["C", 0.5, 0.3333, 0.2381], ["C", 0.6667, 0.6667, 0.2381], ["C", 0.8333, 0.0, 0.2381], ["C", 0.6667, 0.1667, 0.2381], ["C", 0.8333, 0.5, 0.2381], ["C", 0.0, 0.8333, 0.2381], ["C", 0.0, 0.3333, 0.2381], ["H", 0.1667, 0.6667, 0.2619], ["H", 0.3333, 0.0, 0.2619], ["H", 0.1667, 0.1667, 0.2619], ["H", 0.3333, 0.5, 0.2619], ["H", 0.5, 0.8333, 0.2619], ["H", 0.5, 0.3333, 0.2619], ["H", 0.6667, 0.6667, 0.2619], ["H", 0.8333, 0.0, 0.2619], ["H", 0.6667, 0.1667, 0.2619], ["H", 0.8333, 0.5, 0.2619], ["H", 0.0, 0.8333, 0.2619], ["H", 0.0, 0.3333, 0.2619], ["Mg", 0.318, 0.2954, 0.773], ["O", 0.0391, 0.6444, 0.9106], ["Mg", 0.3528, 0.7059, 0.8491], ["O", 0.511, 0.842, 0.703], ["Mg", 0.1504, 0.8425, 0.8926], ["Mg", 0.3927, 0.4801, 0.8798], ["O", 0.8098, 0.9861, 0.813], ["O", 0.4287, 0.658, 0.8131], ["Be", 0.5588, 0.6547, 0.8279], ["O", 0.5661, 0.6587, 0.8637], ["Be", 0.1419, 0.9984, 0.9489], ["O", 0.8408, 0.3249, 0.9064], ["Mg", 0.1864, 0.3239, 0.8385], ["O", 0.8242, 0.1784, 0.8575], ["O", 0.2336, 0.747, 0.796], ["O", 0.3368, 0.8911, 0.9204], ["Mg", 0.1647, 0.5147, 0.6701], ["O", 0.3846, 0.9158, 0.7533], ["O", 0.7164, 0.4912, 0.7379], ["O", 0.8403, 0.6618, 0.9645], ["Be", 0.7812, 0.5675, 0.821], ["Mg", 0.6807, 0.0099, 0.6698], ["Be", 0.1505, 0.0016, 0.7855], ["Mg", 0.8613, 0.5229, 0.9343], ["Mg", 0.2992, 0.1232, 0.7166], ["Mg", 0.736, 0.3189, 0.8664], ["Mg", 0.0817, 0.5595, 0.8767], ["O", 0.5407, 0.1587, 0.8553], ["O", 0.3156, 0.1337, 0.9628], ["O", 0.009, 0.4986, 0.9624], ["O", 0.1715, 0.3405, 0.6469], ["O", 0.6831, 0.6409, 0.8114], ["O", 0.6437, 0.996, 0.9144], ["O", 0.1802, 0.345, 0.7934], ["O", 0.3407, 0.6781, 0.6469], ["Mg", 0.838, 0.3359, 0.6684], ["O", 0.4719, 0.3135, 0.7013], ["O", 0.0554, 0.8979, 0.8594], ["Mg", 0.4567, 0.8339, 0.7905], ["O", 0.3201, 0.167, 0.647], ["Mg", 0.008, 0.186, 0.673], ["O", 0.6708, 0.3368, 0.6467], ["O", 0.1694, 0.8455, 0.6481], ["O", 0.9988, 0.3589, 0.6981], ["O", 0.8513, 0.5551, 0.792], ["Mg", 0.488, 0.0161, 0.8905], ["Be", 0.0417, 0.2954, 0.7712], ["O", 0.6651, 0.8319, 0.9622], ["O", 0.0622, 0.7004, 0.75], ["Mg", 0.83, 0.838, 0.7915], ["Mg", 0.3383, 0.349, 0.6744], ["Mg", 0.8784, 0.6926, 0.7255], ["O", 0.2301, 0.0624, 0.8162], ["O", 0.508, 0.0031, 0.6466], ["O", 0.6958, 0.5342, 0.9143], ["O", 0.1994, 0.092, 0.7564], ["O", 0.3356, 0.6847, 0.9628], ["Mg", 0.343, 0.8499, 0.6736], ["O", 0.2225, 0.4954, 0.8647], ["Mg", 0.4944, 0.8581, 0.9429], ["Mg", 0.739, 0.0526, 0.7789], ["O", 0.0017, 0.0007, 0.9632], ["Be", 0.985, 0.6946, 0.7794], ["O", 0.8103, 0.6642, 0.646], ["O", 0.3209, 0.6334, 0.7462], ["O", 0.8318, 0.1679, 0.9635], ["Mg", 0.5376, 0.04, 0.721], ["O", 0.9627, 0.1622, 0.9098], ["Mg", 0.6944, 0.8325, 0.7234], ["Be", 0.562, 0.4368, 0.7226], ["Be", 0.6663, 0.5903, 0.6638], ["O", 0.0236, 0.4278, 0.764], ["Be", 0.3908, 0.0437, 0.9413], ["O", 0.5121, 0.5119, 0.6474], ["O", 0.9407, 0.1489, 0.7565], ["O", 0.4872, 0.4925, 0.9643], ["Be", 0.1646, 0.0668, 0.6632], ["Mg", 0.5163, 0.1854, 0.6723], ["O", 0.2031, 0.749, 0.8598], ["Mg", 0.1769, 0.7064, 0.9434], ["Mg", 0.8243, 0.4078, 0.7615], ["O", 0.16, 0.6817, 0.692], ["O", 0.3654, 0.379, 0.9172], ["O", 0.0146, 0.0129, 0.6459], ["O", 0.6953, 0.1923, 0.7545], ["Mg", 0.6774, 0.1826, 0.9375], ["O", 0.8461, 0.8305, 0.7484], ["O", 0.6712, 0.84, 0.6468], ["Mg", 0.8559, 0.8482, 0.6707], ["Mg", 0.5425, 0.3715, 0.9358], ["Be", 0.086, 0.7636, 0.6787], ["O", 0.996, 0.8196, 0.6941], ["O", 0.9966, 0.4946, 0.6455], ["Mg", 0.6216, 0.5072, 0.7752], ["Be", 0.3719, 0.5337, 0.7291], ["Mg", 0.6537, 0.8707, 0.8805], ["O", 0.5031, 0.0243, 0.965], ["O", 0.516, 0.9027, 0.8584], ["Be", 0.4466, 0.7978, 0.7373], ["O", 0.6802, 0.343, 0.9627], ["Mg", 0.9972, 0.0091, 0.8895], ["Be", 0.8834, 0.0957, 0.8376], ["Be", 0.8729, 0.2084, 0.8907], ["O", 0.6889, 0.172, 0.6938], ["O", 0.3773, 0.0217, 0.6973], ["Mg", 0.5145, 0.133, 0.7767], ["O", 0.1834, 0.3522, 0.9633], ["Mg", 0.2295, 0.5543, 0.7866], ["O", 0.3442, 0.3005, 0.8586], ["O", 0.1573, 0.0165, 0.9138], ["Mg", 0.1102, 0.5542, 0.7269], ["O", 0.025, 0.8435, 0.7944], ["O", 0.7875, 0.5151, 0.852], ["O", 0.1564, 0.8562, 0.965], ["O", 0.8432, 0.0113, 0.699], ["O", 0.4878, 0.1736, 0.9176], ["Mg", 0.4251, 0.2205, 0.8313], ["Be", 0.3336, 0.4118, 0.9478], ["O", 0.4562, 0.4682, 0.7466], ["Mg", 0.7463, 0.644, 0.8779], ["O", 0.5951, 0.8637, 0.7576], ["Be", 0.1033, 0.0289, 0.8393], ["Mg", 0.3221, 0.1972, 0.8981], ["O", 0.1569, 0.143, 0.6929], ["Mg", 0.9988, 0.0248, 0.7303], ["Mg", 0.8477, 0.1989, 0.7224], ["O", 0.6707, 0.6708, 0.6933], ["O", 0.7997, 0.8426, 0.9034], ["Mg", 0.8265, 0.0037, 0.9373], ["Mg", 0.0039, 0.3188, 0.9407], ["Mg", 0.1529, 0.8308, 0.8272], ["Be", 0.2257, 0.7944, 0.7627], ["O", 0.0368, 0.124, 0.848], ["Mg", 0.7195, 0.6988, 0.9387], ["O", 0.494, 0.2994, 0.7909], ["O", 0.8452, 0.1703, 0.6457], ["O", 0.3325, 0.5092, 0.6964], ["Be", 0.564, 0.0394, 0.8386], ["O", 0.5653, 0.0324, 0.8053], ["Mg", 0.4928, 0.6776, 0.6737]]}, "structure_after_r2scan": {"lattice_angstrom": [[9.228, 5.328, 0.0], [-9.228, 5.328, 0.0], [0.0, 0.0, 44.95]], "sites_fractional": [["Si", 0.9986, 0.4988, 0.6096], ["Si", 0.1654, 0.8326, 0.6114], ["Si", 0.0014, 0.0007, 0.6084], ["Si", 0.1667, 0.334, 0.6099], ["Si", 0.3346, 0.6687, 0.6101], ["Si", 0.3312, 0.1655, 0.6096], ["Si", 0.5014, 0.5009, 0.6096], ["Si", 0.6665, 0.8331, 0.6097], ["Si", 0.5014, 0.9998, 0.6099], ["Si", 0.6676, 0.3332, 0.6104], ["Si", 0.8298, 0.6639, 0.6093], ["Si", 0.8362, 0.1671, 0.609], ["C", 0.1668, 0.6674, 0.5965], ["C", 0.3328, 0.9993, 0.5966], ["C", 0.167, 0.1677, 0.5954], ["C", 0.3343, 0.5007, 0.5964], ["C", 0.5007, 0.8336, 0.5957], ["C", 0.4995, 0.3327, 0.5966], ["C", 0.6654, 0.6666, 0.5953], ["C", 0.8338, 0.999, 0.5956], ["C", 0.6679, 0.1668, 0.5959], ["C", 0.8324, 0.4996, 0.5957], ["C", 0.9991, 0.8318, 0.5964], ["C", 0.0014, 0.3335, 0.5952], ["Si", 0.1667, 0.6671, 0.5542], ["Si", 0.3331, 0.9995, 0.5542], ["Si", 0.1667, 0.1671, 0.5535], ["Si", 0.3334, 0.5001, 0.554], ["Si", 0.5001, 0.8332, 0.5538], ["Si", 0.4999, 0.3331, 0.554], ["Si", 0.6661, 0.6666, 0.5536], ["Si", 0.8332, 0.9996, 0.5536], ["Si", 0.6669, 0.1668, 0.5539], ["Si", 0.833, 0.4997, 0.5538], ["Si", 0.9999, 0.8326, 0.554], ["Si", 0.0003, 0.3333, 0.5536], ["C", 0.1667, 0.5, 0.5398], ["C", 0.3333, 0.8333, 0.5398], ["C", 0.1667, 1.0, 0.5398], ["C", 0.3333, 0.3333, 0.5398], ["C", 0.5, 0.6667, 0.5398], ["C", 0.5, 0.1667, 0.5398], ["C", 0.6667, 0.5, 0.5398], ["C", 0.8333, 0.8333, 0.5398], ["C", 0.6667, 1.0, 0.5398], ["C", 0.8333, 0.3333, 0.5398], ["C", 0.0, 0.6667, 0.5398], ["C", 0.0, 0.1667, 0.5398], ["Si", 0.1667, 0.5, 0.4976], ["Si", 0.3333, 0.8333, 0.4976], ["Si", 0.1667, 1.0, 0.4976], ["Si", 0.3333, 0.3333, 0.4976], ["Si", 0.5, 0.6667, 0.4976], ["Si", 0.5, 0.1667, 0.4976], ["Si", 0.6667, 0.5, 0.4976], ["Si", 0.8333, 0.8333, 0.4976], ["Si", 0.6667, 1.0, 0.4976], ["Si", 0.8333, 0.3333, 0.4976], ["Si", 0.0, 0.6667, 0.4976], ["Si", 0.0, 0.1667, 0.4976], ["C", 0.1667, 0.6667, 0.4836], ["C", 0.3333, 0.0, 0.4836], ["C", 0.1667, 0.1667, 0.4836], ["C", 0.3333, 0.5, 0.4836], ["C", 0.5, 0.8333, 0.4836], ["C", 0.5, 0.3333, 0.4836], ["C", 0.6667, 0.6667, 0.4836], ["C", 0.8333, 0.0, 0.4836], ["C", 0.6667, 0.1667, 0.4836], ["C", 0.8333, 0.5, 0.4836], ["C", 0.0, 0.8333, 0.4836], ["C", 0.0, 0.3333, 0.4836], ["Si", 0.1667, 0.6667, 0.4416], ["Si", 0.3333, 0.0, 0.4416], ["Si", 0.1667, 0.1667, 0.4416], ["Si", 0.3333, 0.5, 0.4416], ["Si", 0.5, 0.8333, 0.4416], ["Si", 0.5, 0.3333, 0.4416], ["Si", 0.6667, 0.6667, 0.4416], ["Si", 0.8333, 0.0, 0.4416], ["Si", 0.6667, 0.1667, 0.4416], ["Si", 0.8333, 0.5, 0.4416], ["Si", 0.0, 0.8333, 0.4416], ["Si", 0.0, 0.3333, 0.4416], ["C", 1.0, 0.5, 0.4277], ["C", 0.1667, 0.8333, 0.4277], ["C", 0.0, 0.0, 0.4277], ["C", 0.1667, 0.3333, 0.4277], ["C", 0.3333, 0.6667, 0.4277], ["C", 0.3333, 0.1667, 0.4277], ["C", 0.5, 0.5, 0.4277], ["C", 0.6667, 0.8333, 0.4277], ["C", 0.5, 1.0, 0.4277], ["C", 0.6667, 0.3333, 0.4277], ["C", 0.8333, 0.6667, 0.4277], ["C", 0.8333, 0.1667, 0.4277], ["Si", 1.0, 0.5, 0.3856], ["Si", 0.1667, 0.8333, 0.3856], ["Si", 0.0, 0.0, 0.3856], ["Si", 0.1667, 0.3333, 0.3856], ["Si", 0.3333, 0.6667, 0.3856], ["Si", 0.3333, 0.1667, 0.3856], ["Si", 0.5, 0.5, 0.3856], ["Si", 0.6667, 0.8333, 0.3856], ["Si", 0.5, 1.0, 0.3856], ["Si", 0.6667, 0.3333, 0.3856], ["Si", 0.8333, 0.6667, 0.3856], ["Si", 0.8333, 0.1667, 0.3856], ["C", 0.1667, 0.6667, 0.3716], ["C", 0.3333, 0.0, 0.3716], ["C", 0.1667, 0.1667, 0.3716], ["C", 0.3333, 0.5, 0.3716], ["C", 0.5, 0.8333, 0.3716], ["C", 0.5, 0.3333, 0.3716], ["C", 0.6667, 0.6667, 0.3716], ["C", 0.8333, 0.0, 0.3716], ["C", 0.6667, 0.1667, 0.3716], ["C", 0.8333, 0.5, 0.3716], ["C", 0.0, 0.8333, 0.3716], ["C", 0.0, 0.3333, 0.3716], ["H", 0.1667, 0.6667, 0.3478], ["H", 0.3333, 0.0, 0.3478], ["H", 0.1667, 0.1667, 0.3478], ["H", 0.3333, 0.5, 0.3478], ["H", 0.5, 0.8333, 0.3478], ["H", 0.5, 0.3333, 0.3478], ["H", 0.6667, 0.6667, 0.3478], ["H", 0.8333, 0.0, 0.3478], ["H", 0.6667, 0.1667, 0.3478], ["H", 0.8333, 0.5, 0.3478], ["H", 0.0, 0.8333, 0.3478], ["H", 0.0, 0.3333, 0.3478], ["Si", 0.0, 0.498, 0.9993], ["Si", 0.1622, 0.8367, 0.0009], ["Si", 0.9978, 0.9987, 0.9996], ["Si", 0.1689, 0.3351, 1.0], ["Si", 0.3325, 0.6686, 0.9992], ["Si", 0.3295, 0.1596, 0.9992], ["Si", 0.4983, 0.4988, 0.0006], ["Si", 0.6653, 0.8309, 0.9995], ["Si", 0.4993, 0.0045, 0.0014], ["Si", 0.67, 0.3354, 0.9993], ["Si", 0.8357, 0.6659, 0.0001], ["Si", 0.8317, 0.1651, 0.0002], ["C", 0.1652, 0.6676, 0.013], ["C", 0.332, 0.9989, 0.015], ["C", 0.1665, 0.1667, 0.0132], ["C", 0.3334, 0.5023, 0.0139], ["C", 0.5003, 0.835, 0.0132], ["C", 0.4987, 0.3303, 0.0126], ["C", 0.6661, 0.6653, 0.0135], ["C", 0.8313, 0.9984, 0.0134], ["C", 0.6679, 0.1687, 0.0142], ["C", 0.835, 0.4993, 0.014], ["C", 0.9971, 0.8341, 0.015], ["C", 0.0003, 0.3318, 0.0134], ["Si", 0.1662, 0.6668, 0.0556], ["Si", 0.3329, 0.9999, 0.0564], ["Si", 0.1668, 0.1665, 0.0556], ["Si", 0.3332, 0.5005, 0.056], ["Si", 0.5, 0.8334, 0.0557], ["Si", 0.4996, 0.3322, 0.0555], ["Si", 0.6667, 0.6666, 0.0558], ["Si", 0.8329, 0.9994, 0.0558], ["Si", 0.6672, 0.1674, 0.0561], ["Si", 0.8338, 0.4997, 0.0558], ["Si", 0.9993, 0.8334, 0.0563], ["Si", 1.0, 0.333, 0.0558], ["C", 0.1667, 0.5, 0.0699], ["C", 0.3333, 0.8333, 0.0699], ["C", 0.1667, 1.0, 0.0699], ["C", 0.3333, 0.3333, 0.0699], ["C", 0.5, 0.6667, 0.0699], ["C", 0.5, 0.1667, 0.0699], ["C", 0.6667, 0.5, 0.0699], ["C", 0.8333, 0.8333, 0.0699], ["C", 0.6667, 1.0, 0.0699], ["C", 0.8333, 0.3333, 0.0699], ["C", 0.0, 0.6667, 0.0699], ["C", 0.0, 0.1667, 0.0699], ["Si", 0.1667, 0.5, 0.112], ["Si", 0.3333, 0.8333, 0.112], ["Si", 0.1667, 1.0, 0.112], ["Si", 0.3333, 0.3333, 0.112], ["Si", 0.5, 0.6667, 0.112], ["Si", 0.5, 0.1667, 0.112], ["Si", 0.6667, 0.5, 0.112], ["Si", 0.8333, 0.8333, 0.112], ["Si", 0.6667, 1.0, 0.112], ["Si", 0.8333, 0.3333, 0.112], ["Si", 0.0, 0.6667, 0.112], ["Si", 0.0, 0.1667, 0.112], ["C", 0.1667, 0.6667, 0.1261], ["C", 0.3333, 0.0, 0.1261], ["C", 0.1667, 0.1667, 0.1261], ["C", 0.3333, 0.5, 0.1261], ["C", 0.5, 0.8333, 0.1261], ["C", 0.5, 0.3333, 0.1261], ["C", 0.6667, 0.6667, 0.1261], ["C", 0.8333, 0.0, 0.1261], ["C", 0.6667, 0.1667, 0.1261], ["C", 0.8333, 0.5, 0.1261], ["C", 0.0, 0.8333, 0.1261], ["C", 0.0, 0.3333, 0.1261], ["Si", 0.1667, 0.6667, 0.1681], ["Si", 0.3333, 0.0, 0.1681], ["Si", 0.1667, 0.1667, 0.1681], ["Si", 0.3333, 0.5, 0.1681], ["Si", 0.5, 0.8333, 0.1681], ["Si", 0.5, 0.3333, 0.1681], ["Si", 0.6667, 0.6667, 0.1681], ["Si", 0.8333, 0.0, 0.1681], ["Si", 0.6667, 0.1667, 0.1681], ["Si", 0.8333, 0.5, 0.1681], ["Si", 0.0, 0.8333, 0.1681], ["Si", 0.0, 0.3333, 0.1681], ["C", 1.0, 0.5, 0.1819], ["C", 0.1667, 0.8333, 0.1819], ["C", 0.0, 0.0, 0.1819], ["C", 0.1667, 0.3333, 0.1819], ["C", 0.3333, 0.6667, 0.1819], ["C", 0.3333, 0.1667, 0.1819], ["C", 0.5, 0.5, 0.1819], ["C", 0.6667, 0.8333, 0.1819], ["C", 0.5, 1.0, 0.1819], ["C", 0.6667, 0.3333, 0.1819], ["C", 0.8333, 0.6667, 0.1819], ["C", 0.8333, 0.1667, 0.1819], ["Si", 1.0, 0.5, 0.2241], ["Si", 0.1667, 0.8333, 0.2241], ["Si", 0.0, 0.0, 0.2241], ["Si", 0.1667, 0.3333, 0.2241], ["Si", 0.3333, 0.6667, 0.2241], ["Si", 0.3333, 0.1667, 0.2241], ["Si", 0.5, 0.5, 0.2241], ["Si", 0.6667, 0.8333, 0.2241], ["Si", 0.5, 1.0, 0.2241], ["Si", 0.6667, 0.3333, 0.2241], ["Si", 0.8333, 0.6667, 0.2241], ["Si", 0.8333, 0.1667, 0.2241], ["C", 0.1667, 0.6667, 0.2381], ["C", 0.3333, 0.0, 0.2381], ["C", 0.1667, 0.1667, 0.2381], ["C", 0.3333, 0.5, 0.2381], ["C", 0.5, 0.8333, 0.2381], ["C", 0.5, 0.3333, 0.2381], ["C", 0.6667, 0.6667, 0.2381], ["C", 0.8333, 0.0, 0.2381], ["C", 0.6667, 0.1667, 0.2381], ["C", 0.8333, 0.5, 0.2381], ["C", 0.0, 0.8333, 0.2381], ["C", 0.0, 0.3333, 0.2381], ["H", 0.1667, 0.6667, 0.2619], ["H", 0.3333, 0.0, 0.2619], ["H", 0.1667, 0.1667, 0.2619], ["H", 0.3333, 0.5, 0.2619], ["H", 0.5, 0.8333, 0.2619], ["H", 0.5, 0.3333, 0.2619], ["H", 0.6667, 0.6667, 0.2619], ["H", 0.8333, 0.0, 0.2619], ["H", 0.6667, 0.1667, 0.2619], ["H", 0.8333, 0.5, 0.2619], ["H", 0.0, 0.8333, 0.2619], ["H", 0.0, 0.3333, 0.2619], ["Mg", 0.3082, 0.2783, 0.7736], ["O", 0.0338, 0.6357, 0.9111], ["Mg", 0.3415, 0.6925, 0.8484], ["O", 0.5075, 0.8317, 0.7028], ["Mg", 0.1445, 0.8309, 0.8927], ["Mg", 0.3871, 0.4681, 0.8795], ["O", 0.8003, 0.9698, 0.8132], ["O", 0.4216, 0.6419, 0.8133], ["Be", 0.5519, 0.64, 0.8283], ["O", 0.5624, 0.6459, 0.8639], ["Be", 0.1384, 0.9923, 0.949], ["O", 0.8388, 0.3157, 0.9059], ["Mg", 0.1769, 0.3089, 0.8391], ["O", 0.8195, 0.1674, 0.8571], ["O", 0.2282, 0.7318, 0.7964], ["O", 0.3326, 0.883, 0.9202], ["Mg", 0.1619, 0.5083, 0.6697], ["O", 0.3778, 0.9008, 0.7533], ["O", 0.7064, 0.4747, 0.7374], ["O", 0.8369, 0.6589, 0.9643], ["Be", 0.7727, 0.5538, 0.8208], ["Mg", 0.6782, 0.0038, 0.6692], ["Be", 0.1415, 0.9859, 0.7854], ["Mg", 0.8568, 0.5177, 0.9355], ["Mg", 0.2927, 0.1101, 0.7164], ["Mg", 0.7298, 0.3066, 0.8664], ["Mg", 0.0732, 0.546, 0.8779], ["O", 0.5346, 0.1448, 0.8551], ["O", 0.3138, 0.1299, 0.9624], ["O", 0.0056, 0.4935, 0.9624], ["O", 0.1696, 0.3355, 0.6468], ["O", 0.6744, 0.626, 0.8113], ["O", 0.6403, 0.9879, 0.9142], ["O", 0.1711, 0.329, 0.7937], ["O", 0.3388, 0.6728, 0.6467], ["Mg", 0.8348, 0.3289, 0.6682], ["O", 0.4651, 0.3007, 0.7009], ["O", 0.0454, 0.8819, 0.8596], ["Mg", 0.4511, 0.8181, 0.7905], ["O", 0.3177, 0.1625, 0.6467], ["Mg", 0.0057, 0.1801, 0.6727], ["O", 0.6683, 0.3314, 0.6467], ["O", 0.167, 0.841, 0.6481], ["O", 0.9954, 0.351, 0.698], ["O", 0.8407, 0.5397, 0.7915], ["Mg", 0.484, 0.0056, 0.8906], ["Be", 0.0336, 0.2796, 0.7713], ["O", 0.6621, 0.8271, 0.9622], ["O", 0.057, 0.6855, 0.7502], ["Mg", 0.8201, 0.8233, 0.7911], ["Mg", 0.3363, 0.3411, 0.6738], ["Mg", 0.8573, 0.6766, 0.7231], ["O", 0.2209, 0.0464, 0.8162], ["O", 0.5057, 0.998, 0.6463], ["O", 0.6908, 0.5241, 0.9144], ["O", 0.191, 0.0765, 0.7563], ["O", 0.3332, 0.6798, 0.9626], ["Mg", 0.34, 0.8413, 0.6731], ["O", 0.2146, 0.4824, 0.8649], ["Mg", 0.492, 0.8528, 0.9433], ["Mg", 0.7323, 0.039, 0.779], ["O", 0.9996, 0.9972, 0.963], ["Be", 0.9734, 0.6801, 0.7783], ["O", 0.8101, 0.6607, 0.6456], ["O", 0.3158, 0.6199, 0.7461], ["O", 0.8297, 0.1628, 0.9633], ["Mg", 0.5332, 0.0294, 0.7209], ["O", 0.959, 0.1524, 0.9095], ["Mg", 0.6894, 0.8249, 0.723], ["Be", 0.5506, 0.4179, 0.7233], ["Be", 0.666, 0.5843, 0.6632], ["O", 0.016, 0.4118, 0.7636], ["Be", 0.3879, 0.0366, 0.9413], ["O", 0.5115, 0.5085, 0.6472], ["O", 0.9335, 0.1336, 0.7564], ["O", 0.4868, 0.4906, 0.9638], ["Be", 0.1626, 0.0619, 0.6626], ["Mg", 0.5129, 0.1764, 0.6719], ["O", 0.192, 0.7336, 0.8598], ["Mg", 0.1726, 0.7, 0.9439], ["Mg", 0.8165, 0.3927, 0.7613], ["O", 0.1566, 0.6739, 0.6919], ["O", 0.3613, 0.3711, 0.9173], ["O", 0.0126, 0.0088, 0.6455], ["O", 0.6877, 0.1775, 0.7546], ["Mg", 0.675, 0.1761, 0.9377], ["O", 0.8368, 0.8154, 0.748], ["O", 0.6693, 0.8345, 0.6466], ["Mg", 0.8546, 0.8437, 0.6701], ["Mg", 0.5381, 0.3626, 0.9362], ["Be", 0.0847, 0.7589, 0.6791], ["O", 0.9925, 0.813, 0.6945], ["O", 0.9938, 0.4881, 0.6454], ["Mg", 0.6138, 0.4908, 0.7753], ["Be", 0.3657, 0.5202, 0.7291], ["Mg", 0.6471, 0.8579, 0.8806], ["O", 0.5012, 0.0198, 0.9647], ["O", 0.5071, 0.8873, 0.8587], ["Be", 0.4407, 0.7858, 0.7372], ["O", 0.6788, 0.3383, 0.9625], ["Mg", 0.9909, 0.9969, 0.8897], ["Be", 0.8761, 0.0815, 0.8375], ["Be", 0.8692, 0.1978, 0.8903], ["O", 0.6857, 0.1636, 0.6939], ["O", 0.3738, 0.0114, 0.6971], ["Mg", 0.5061, 0.1156, 0.777], ["O", 0.1811, 0.3487, 0.9629], ["Mg", 0.2222, 0.5388, 0.7863], ["O", 0.3363, 0.2865, 0.8587], ["O", 0.1525, 0.0065, 0.9137], ["Mg", 0.1042, 0.5436, 0.7266], ["O", 0.0151, 0.8278, 0.794], ["O", 0.7818, 0.5029, 0.8518], ["O", 0.1544, 0.8524, 0.9648], ["O", 0.8399, 0.0029, 0.6986], ["O", 0.4848, 0.1658, 0.9173], ["Mg", 0.4165, 0.205, 0.8315], ["Be", 0.332, 0.4083, 0.9479], ["O", 0.4461, 0.4501, 0.7467], ["Mg", 0.7438, 0.6336, 0.8781], ["O", 0.5894, 0.8509, 0.7575], ["Be", 0.0943, 0.0128, 0.8394], ["Mg", 0.3165, 0.1879, 0.8987], ["O", 0.1534, 0.1344, 0.6926], ["Mg", 0.9929, 0.009, 0.7301], ["Mg", 0.8447, 0.1883, 0.7223], ["O", 0.673, 0.6641, 0.6932], ["O", 0.7936, 0.8321, 0.9034], ["Mg", 0.8242, 0.9959, 0.9377], ["Mg", 0.0006, 0.3124, 0.9403], ["Mg", 0.1409, 0.8125, 0.827], ["Be", 0.2187, 0.7794, 0.763], ["O", 0.0286, 0.1085, 0.848], ["Mg", 0.7085, 0.6868, 0.9389], ["O", 0.4854, 0.2827, 0.7909], ["O", 0.8429, 0.165, 0.6455], ["O", 0.3315, 0.501, 0.6961], ["Be", 0.5558, 0.024, 0.8388], ["O", 0.558, 0.017, 0.8055], ["Mg", 0.4906, 0.6696, 0.6733]]}, "definitions": "The barrier for holes is the channel's valence edge less the insulator's, and that for electrons is the insulator's conduction edge less the channel's. By our own rule, the glass's valence edge passes over one filled level for every 20 anions, which in oxides usually puts it 0.2 to 0.7 eV under the highest, and with nitrogen can put it further. Its conduction edge passes over up to as many empty levels that are spread over fewer than ten atoms.", "run_times": ["r²SCAN and HSE06 on the channel's crystal (8 atoms): 8 s on 16 vCPUs (Intel Xeon).", "melt, quench and vibrations of the glass with PET-MAD, 6 runs (140 atoms): 1,816 to 5,240 s each on 4 vCPUs (AMD EPYC, Intel Xeon).", "r²SCAN relaxation of the glass in the DFT code, 6 runs (140 atoms): 173 to 536 s each on 16 vCPUs (AMD EPYC, Intel Xeon).", "levels of the glass in the DFT code, once with HSE06 and twice with dielectric-dependent PBE0, 6 runs (140 atoms): 288 to 560 s each on 16 vCPUs (AMD EPYC, Intel Xeon).", "melt and quench of the insulator on the channel with PET-MAD, 10 runs (308 atoms): 666 to 1,912 s each on 16 vCPUs (AMD EPYC, Intel Xeon).", "r²SCAN relaxation of the stack in the DFT code, 10 runs (404 atoms): 232 to 418 s each on 16 vCPUs (Intel Xeon)."]}